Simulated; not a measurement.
{"material": "Al₃Sc(111) on AlN(11−20) (wurtzite structure)", "family": "metal films on covalent crystals", "design": {"metal": "Al3Sc(111)", "substrate": "AlN(11-20)"}, "interface": "Al₃Sc(111) on AlN(11−20) (wurtzite structure)", "metal_structure": "L1₂", "model": "A clean film on a clean face, at 0 K. It is strained to a common cell with at least six of its atoms to a layer, and never to a smaller one or a multiple of that, even where the two lattices match, so it usually meets the face at many different sites. The work of adhesion is the work to part them, or twice the metal's surface energy if that is less. The contact angle follows from it by the Young–Dupré equation.", "method": "r²SCAN+rVV10 with PAW at 450 eV, in the DFT code. The learned potential PET-MAD searched for the face's reconstruction and the film's placing, and DFT relaxed the lowest that it found, with the ceramic's lower half held and the film's outer layers rigid. There is no dipole correction. Each material's crystal and surface energy, and an insulator's band edges, were calculated once beforehand, and aren't among this design's timed runs.", "check_against_measurements": {"summary": "This method failed its check. The work of adhesion was compared with published wetting, mostly read at second hand. Nearly all is of liquid drops, whose works were divided by 0.78, the median ratio of the liquids' measured tensions to the calculated surface energies. On 27 pairs, changes were 0.65 J/m² off, where 0.45 was allowed and predicting none gives 0.61, and the values were 0.7 J/m² too high on average, perhaps because the measured faces were oxidised. Changes of metal on one crystal were 0.44 off, against 0.70, and changes of crystal 0.92, against 0.36. The angle was not scored, and the height and the barrier are unchecked. Only six of the listed crystals were compared, and no film of Sb, Bi or a compound.", "properties": {}}, "known_limit": "The work to part is the strained film's, while the metal's surface energy is the unstrained one. The contact angle, the cap on the work of adhesion and any interface energy therefore mix the two, and may be biased where the strain changes the film's area by over 5%, as it does in this cell. The size of that bias wasn't calculated.", "warnings": ["The film is perfectly ordered, and none of its elements is let gather at a face. Its contact angle is only formal."], "work_of_adhesion_J_per_m2": 1.93, "work_to_part_J_per_m2": 1.93, "work_to_part_before_sides_relax_J_per_m2": 3.03, "work_to_part_by_PET_MAD_J_per_m2": 1.67, "given_back_as_sides_relax_J_per_m2": {"film": 0.68, "ceramic": 0.43}, "contact_angle_degrees": 74, "metal_surface_energy_J_per_m2": 1.5, "ceramic_surface_energy_mean_of_both_faces_J_per_m2": 2.71, "first_layer_above_highest_ceramic_atom_angstrom": 2.19, "first_layer_to_nearest_ceramic_atom": {"Al–Al": {"least_angstrom": 2.72, "mean_angstrom": 2.78, "film_atoms": 6, "film_atoms_near_the_least": 6, "near_means_within_angstrom": 0.35}, "Al–N": {"least_angstrom": 1.93, "mean_angstrom": 2.62, "film_atoms": 6, "film_atoms_near_the_least": 3, "near_means_within_angstrom": 0.35}, "Sc–Al": {"least_angstrom": 2.95, "mean_angstrom": 2.97, "film_atoms": 2, "film_atoms_near_the_least": 2, "near_means_within_angstrom": 0.35}, "Sc–N": {"least_angstrom": 2.2, "mean_angstrom": 2.7, "film_atoms": 2, "film_atoms_near_the_least": 1, "near_means_within_angstrom": 0.35}}, "in_the_top_angstrom_of_a_cell_of_the_bare_face": "2 N and 2 Al", "area_angstrom2": 53.5, "film_principal_strains": [-0.0047, -0.0684], "angle_as_laid_between_film_shortest_in_plane_bond_and_face_shortest_repeat_degrees": 28.4, "k_mesh": [5, 3, 1], "electron_barrier_with_HSE06_edges_eV": 2.41, "ceramic_HSE06_gap_on_its_mesh_eV": 5.63, "barrier_range_over_the_middle_atoms_eV": 0.14, "barrier_definition": "The bulk's HSE06 conduction edge, lined up on the electrostatic potential at the slab's middle atoms, less the slab's r²SCAN+rVV10 Fermi level. The range is the span of those atoms' line-ups. That span is between single sites of a thin, relaxed slab, and isn't the mean's error. In 173 test designs the innermost atoms alone moved the mean by at most about 0.25 eV.", "bulk_HSE06_and_r2SCAN_edges_seconds_on_16_CPUs": 20, "crystals": ["Al₃Sc is indexed in Pm-3m, with a = 4.079 Å, as DFT relaxed it. It started from the Materials Project's entry mp-2121, which PET-MAD relaxed first."], "structure_relaxed_by_PET_MAD": {"cell_angstrom": [[-5.374, 0.0, 0.0], [0.0, -9.945, 0.0], [0.0, 0.0, 28.522]], "elements": ["Al", "Al", "Al", "Al", "N", "N", "N", "N", "Al", "Al", "N", "N", "Al", "Al", "N", "N", "Al", "Al", "N", "N", "Al", "Al", "N", "N", "Al", "Al", "Al", "Al", "N", "N", "N", "N", "Al", "Al", "Al", "Al", "N", "N", "N", "N", "Al", "Al", "N", "N", "Al", "Al", "N", "N", "Al", "Al", "Al", "Al", "Al", "Al", "Sc", "Sc", "Al", "Al", "Al", "Al", "Al", "Al", "Sc", "Sc", "Al", "Al", "Al", "Al", "Al", "Al", "Sc", "Sc", "Al", "Al", "Al", "Al", "Al", "Al", "Sc", "Sc"], "positions_angstrom": [[-0.736, -5.057, 5.665], [-0.736, -0.084, 5.665], [-4.64, -2.571, 5.665], [-4.64, -7.544, 5.665], [-0.895, -1.849, 5.5], [-0.895, -6.821, 5.5], [-4.481, -4.335, 5.5], [-4.481, -9.308, 5.5], [-3.575, -4.956, 6.987], [-3.575, -9.928, 6.987], [-3.582, -1.881, 7.018], [-3.582, -6.853, 7.018], [-1.8, -2.469, 6.987], [-1.8, -7.442, 6.987], [-1.794, -4.367, 7.019], [-1.794, -9.339, 7.019], [-0.896, -4.969, 8.59], [-0.896, -9.942, 8.59], [-0.896, -1.894, 8.59], [-0.896, -6.867, 8.59], [-4.479, -2.483, 8.59], [-4.479, -7.456, 8.59], [-4.479, -4.38, 8.59], [-4.479, -9.353, 8.59], [-3.583, -4.968, 10.139], [-3.58, -9.946, 10.128], [-1.802, -2.49, 10.124], [-1.795, -7.455, 10.12], [-3.593, -1.899, 10.155], [-3.584, -6.864, 10.156], [-1.791, -4.382, 10.151], [-1.794, -9.349, 10.129], [-0.895, -4.96, 11.7], [-0.887, -9.958, 11.648], [-4.497, -2.496, 11.703], [-4.482, -7.458, 11.69], [-0.905, -1.895, 11.701], [-0.892, -6.852, 11.7], [-4.48, -4.39, 11.73], [-4.484, -9.347, 11.703], [-3.577, -4.948, 13.274], [-3.584, -0.035, 13.225], [-3.634, -1.905, 13.253], [-3.582, -6.853, 13.276], [-1.857, -2.449, 13.208], [-1.812, -7.502, 13.175], [-1.814, -4.324, 13.218], [-1.813, -9.368, 13.145], [-4.661, -7.206, 14.841], [-1.783, -11.747, 15.9], [-6.498, -4.449, 14.988], [-3.382, -9.441, 15.938], [-4.004, -4.864, 16.044], [-6.258, -9.489, 14.832], [-1.967, -6.962, 16.083], [-4.485, -12.016, 15.245], [-1.984, -8.641, 18.293], [-4.679, -3.573, 18.285], [-3.306, -6.142, 18.372], [-5.979, -11.116, 18.176], [-5.967, -6.099, 18.319], [-3.334, -11.11, 18.139], [-4.677, -8.582, 18.291], [-1.999, -3.695, 18.077], [-1.977, -5.283, 20.666], [-4.664, -10.256, 20.666], [-6.007, -7.769, 20.666], [-3.32, -12.742, 20.666], [-3.32, -7.769, 20.666], [-6.007, -12.742, 20.666], [-4.664, -5.283, 20.666], [-1.976, -10.256, 20.666], [-4.664, -6.94, 23.022], [-1.976, -11.913, 23.022], [-6.007, -4.454, 23.022], [-3.32, -9.427, 23.022], [-3.32, -4.454, 23.022], [-6.007, -9.427, 23.022], [-1.977, -6.94, 23.022], [-4.664, -11.913, 23.022]]}, "structure_relaxed_by_DFT": {"cell_angstrom": [[-5.374, 0.0, 0.0], [0.0, -9.945, 0.0], [0.0, 0.0, 28.522]], "elements": ["Al", "Al", "Al", "Al", "N", "N", "N", "N", "Al", "Al", "N", "N", "Al", "Al", "N", "N", "Al", "Al", "N", "N", "Al", "Al", "N", "N", "Al", "Al", "Al", "Al", "N", "N", "N", "N", "Al", "Al", "Al", "Al", "N", "N", "N", "N", "Al", "Al", "N", "N", "Al", "Al", "N", "N", "Al", "Al", "Al", "Al", "Al", "Al", "Sc", "Sc", "Al", "Al", "Al", "Al", "Al", "Al", "Sc", "Sc", "Al", "Al", "Al", "Al", "Al", "Al", "Sc", "Sc", "Al", "Al", "Al", "Al", "Al", "Al", "Sc", "Sc"], "positions_angstrom": [[-0.736, -5.057, 5.665], [-0.736, -0.084, 5.665], [-4.64, -2.571, 5.665], [-4.64, -7.544, 5.665], [-0.895, -1.849, 5.5], [-0.895, -6.821, 5.5], [-4.481, -4.335, 5.5], [-4.481, -9.308, 5.5], [-3.575, -4.956, 6.987], [-3.575, -9.928, 6.987], [-3.582, -1.881, 7.018], [-3.582, -6.853, 7.018], [-1.8, -2.469, 6.987], [-1.8, -7.442, 6.987], [-1.794, -4.367, 7.019], [-1.794, -9.339, 7.019], [-0.896, -4.969, 8.59], [-0.896, -9.942, 8.59], [-0.896, -1.894, 8.59], [-0.896, -6.867, 8.59], [-4.479, -2.483, 8.59], [-4.479, -7.456, 8.59], [-4.479, -4.38, 8.59], [-4.479, -9.353, 8.59], [-3.579, -4.969, 10.147], [-3.576, -9.946, 10.137], [-1.798, -2.49, 10.133], [-1.788, -7.456, 10.129], [-3.589, -1.901, 10.144], [-3.578, -6.868, 10.145], [-1.787, -4.384, 10.14], [-1.788, -9.35, 10.119], [-0.882, -4.96, 11.703], [-0.872, -9.958, 11.65], [-4.492, -2.5, 11.709], [-4.47, -7.457, 11.703], [-0.898, -1.895, 11.685], [-0.883, -6.852, 11.683], [-4.466, -4.394, 11.723], [-4.468, -9.347, 11.698], [-3.548, -4.942, 13.291], [-3.562, -0.042, 13.237], [-3.628, -1.908, 13.236], [-3.573, -6.852, 13.278], [-1.846, -2.445, 13.216], [-1.787, -7.496, 13.184], [-1.784, -4.319, 13.203], [-1.79, -9.36, 13.128], [-4.711, -7.143, 14.859], [-1.8, -11.747, 15.884], [-6.477, -4.453, 15.0], [-3.428, -9.409, 15.895], [-3.921, -4.787, 15.993], [-6.267, -9.501, 14.854], [-2.02, -6.945, 16.068], [-4.493, -11.998, 15.258], [-2.042, -8.59, 18.284], [-4.72, -3.547, 18.244], [-3.355, -6.106, 18.36], [-6.024, -11.078, 18.161], [-6.019, -6.059, 18.298], [-3.38, -11.061, 18.134], [-4.735, -8.529, 18.21], [-2.045, -3.65, 18.047], [-2.019, -5.262, 20.631], [-4.706, -10.234, 20.631], [-6.05, -7.748, 20.631], [-3.363, -12.721, 20.631], [-3.363, -7.748, 20.631], [-6.05, -12.721, 20.631], [-4.706, -5.262, 20.631], [-2.019, -10.234, 20.631], [-4.706, -6.919, 22.986], [-2.019, -11.892, 22.986], [-6.05, -4.433, 22.986], [-3.363, -9.406, 22.986], [-3.363, -4.433, 22.986], [-6.05, -9.406, 22.986], [-2.019, -6.919, 22.986], [-4.706, -11.892, 22.986]]}, "run_times": ["search of a film's placings with PET-MAD (80 atoms): 57 s on 16 vCPUs (AMD EPYC).", "r²SCAN+rVV10 relaxation of a slab, 5 runs (32 to 80 atoms): 46 to 359 s each on 16 vCPUs (AMD EPYC, Intel Xeon).", "r²SCAN+rVV10 levels of a slab (80 atoms): 31 s on 16 vCPUs (AMD EPYC)."]}